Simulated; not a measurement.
{"formula": "C10H12BrNO3", "space_group": "P2_1", "property": "spin–orbit splittings at the band edges", "method": {"name": "r²SCAN with spin–orbit coupling", "program": "dft", "known_error": "In our tests on 11 semiconductors with no atom heavier than tellurium, r²SCAN's split-off energies were typically 5% under the measured ones (in Carrier and Wei, arXiv:cond-mat/0403409), while its gaps are usually too narrow, and its spin splittings have had only one test against measurement (Sakano et al., arXiv:1205.3005)."}, "notes": ["The bands, and so the gap, were made self-consistent with spin–orbit coupling, with no atom moved.", "Coordinates of k are in the reciprocal axes of the conventional cell.", "The remaining notes are on the crystal's structure and ground state.", "In a crystal of molecules, the gap in r²SCAN+rVV10 was typically 35 to 45% narrower than by G₀W₀ in our tests."], "values": {"r²SCAN_gap_without_the_coupling_eV": 3.45, "r²SCAN_gap_with_the_coupling_eV": 3.43, "valence_top_at": "near k = (0.29, 0, 0)", "conduction_bottom_at": "zone-boundary point k = (0, 0, 0.5)", "valence_spin_splitting_meV": 30, "conduction_spin_splitting_meV": 0, "conduction_spin_splitting_coefficient_α_eV_Å": "under 0.05"}, "structure": {"cell": {"a": 7.563, "b": 7.032, "c": 9.741, "beta": 97.09}, "sites": [["C", "2a", 0.039, 0, 0.4575], ["C", "2a", 0.0512, 0.0414, 0.5978], ["C", "2a", 0.2137, 0.7601, 0.046], ["C", "2a", 0.2193, 0.0367, 0.6723], ["C", "2a", 0.2752, 0.4053, 0.1058], ["C", "2a", 0.336, 0.9434, 0.4661], ["C", "2a", 0.3472, 0.6081, 0.0976], ["C", "2a", 0.3659, 0.9883, 0.6056], ["C", "2a", 0.4138, 0.3201, 0.2153], ["C", "2a", 0.4498, 0.4836, 0.3178], ["H", "2a", 0.0645, 0.5819, 0.354], ["H", "2a", 0.1238, 0.8456, 0.2183], ["H", "2a", 0.1442, 0.4096, 0.1436], ["H", "2a", 0.1426, 0.3073, 0.9358], ["H", "2a", 0.1511, 0.7199, 0.9427], ["H", "2a", 0.2372, 0.0746, 0.7812], ["H", "2a", 0.2822, 0.8965, 0.0376], ["H", "2a", 0.3693, 0.1911, 0.2624], ["H", "2a", 0.3539, 0.48, 0.3936], ["H", "2a", 0.444, 0.9, 0.4093], ["H", "2a", 0.454, 0.606, 0.0306], ["H", "2a", 0.4666, 0.7877, 0.8332], ["O", "2a", 0.0762, 0.7795, 0.1322], ["O", "2a", 0.2664, 0.306, 0.9799], ["O", "2a", 0.4198, 0.6549, 0.2364], ["N", "2a", 0.1741, 0.9495, 0.3921], ["Br", "2a", 0.1861, 0.5202, 0.6537]], "relaxed_in": "r²SCAN+rVV10", "starting_structure": "a measured one from the Crystallography Open Database"}, "ground_state": {"method": "r²SCAN+rVV10", "program": "dft", "energy_above_hull_meV_per_atom": 269, "magnetic_order": "none"}, "notes_on_the_results": {"notes": ["Without the coupling, neither edge is a threefold level that lies clear of the other bands, so no split-off energy is given.", "Spins at the valence edge: the band's two branches lie 30 meV apart. The edge lies 0.174 Å⁻¹ from the zone-boundary point k = (0.5, 0, 0), where time reversal makes them meet, and 25 meV higher than the band there. The mean of the two branches is higher at the edge too, and without the coupling the edge already lies 0.16 Å⁻¹ from that point. So it has been moved by something besides the splitting, and no linear coefficient describes it. Close to that point the band's branches part by 2αk, with α of 0.20 eV Å roughly along [3 0 1] and next to nothing across it, which doesn't count as the edge's.", "Spins at the conduction edge: the band's two branches lie within 1 meV of each other. Near the zone-boundary point k = (0, 0, 0.5) they have no splitting that is linear in k, or one with a coefficient under 0.05 eV Å.", "The remaining notes are on the crystal's structure and ground state.", "Its volume ends 6% smaller than in the measured structure from which it began. The calculation leaves out thermal and zero-point expansion."]}, "run_times": {"this_property": ["r²SCAN single point, 2 runs (54 atoms): 11 s (24 k-points) and 16 s (72 k-points) on 16 vCPUs (AMD EPYC).", "r²SCAN single point with band energies, 2 runs (54 atoms, 24 k-points): 14 s (bands at 15 k-points) and 28 s (bands at 71 k-points) on 16 vCPUs (AMD EPYC).", "r²SCAN+SOC single point with band energies (54 atoms, 24 k-points, with a search for the band edges over many further k-points): 2.1 min on 16 vCPUs (AMD EPYC).", "Together these used 51 vCPU-minutes."]}}